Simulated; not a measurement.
{"formula": "La2W2O9", "space_group": "P-1", "property": "point defect", "of": {"defect": "F on O's site", "site": ["O", "2i", 0.2275, 0.8181, 0.0887]}, "method": {"name": "HSE06 supercell at one k-point, with the atoms held where r²SCAN left them after a search in PBEsol, and corrected for its size", "program": "VASP 6.6.1, with our DFT code for the band gap and the permittivities, and pydefect 0.10.1 for the correction", "known_error": "Twenty donors' levels were 0.13 eV from measured ones on average, but the eight deeper than 0.1 eV were 0.3 off and the worst 1.2."}, "notes": ["Only the nearest neighbours are listed, so longer bonds may be left out.", "In such a compound of W, HSE06's gap may be too wide as well as too narrow, and the levels' depths err with it.", "The remaining notes are on the crystal's structure and ground state.", "In a wide-gap oxide of Ti, V, Nb, Ta, Mo or W, the gap in r²SCAN is typically 0 to 15% below the measured edge of absorption, by our tests."], "caution": "Some of these results are doubtful; see the notes after them.", "structure": {"cell": {"a": 7.048, "b": 7.292, "c": 7.304, "alpha": 70.42, "beta": 83.41, "gamma": 84.98}, "sites": [["La", "2i", 0.124, 0.4123, 0.2708], ["La", "2i", 0.3427, 0.8486, 0.742], ["W", "2i", 0.2219, 0.9385, 0.2711], ["W", "2i", 0.3435, 0.3543, 0.7971], ["O", "2i", 0.0091, 0.0955, 0.2288], ["O", "2i", 0.1581, 0.7459, 0.4909], ["O", "2i", 0.1545, 0.354, 0.65], ["O", "2i", 0.1818, 0.5282, 0.9038], ["O", "2i", 0.2275, 0.8181, 0.0887], ["O", "2i", 0.3127, 0.0899, 0.4166], ["O", "2i", 0.3564, 0.1973, 0.0544], ["O", "2i", 0.4786, 0.4649, 0.292], ["O", "2i", 0.4873, 0.1542, 0.7233]], "relaxed_in": "r²SCAN", "starting_structure": "a measured one from the Crystallography Open Database"}, "values": {"host_band_gap_eV": 4.49, "stable_charges": [1, 0], "further_charges_may_be_stable": true, "transition_levels": [{"charges": "+1/0", "above_valence_band_eV": 3.86, "below_conduction_band_eV": 0.62}]}, "ground_state": {"method": "r²SCAN", "program": "our DFT code", "energy_above_hull_meV_per_atom": 0, "magnetic_order": "none"}, "notes_on_the_results": {"notes": ["Charges from +1 to −1 were calculated, in a supercell of 78 atoms whose images lie 9.7 Å apart. There, at one mean-value k-point, away from Γ, VASP relaxed nine defect structures with PBEsol, and then, with r²SCAN, the best at each charge that the defect held. A relaxation stops, often at its first step in the second functional, once it is predicted to gain under 4 meV more in the first or 8 meV in the second, and that gain is counted. One that runs out of steps may have up to 50 meV left. The size correction (after Kumagai and Oba) uses a static permittivity of 15 to 39 by axis. Of three sites it is on the one that is lowest at a charge of +1, by 0.05 and 0.28 eV in PBEsol. Its other charges were started only there, and on another site its levels may differ. Of the nine sites that O has, only three were calculated.", "VASP then ran HSE06 on three of the defect's structures and on the perfect cell, with the atoms held. Those are the states that were stable in r²SCAN or might become so, and the hybrid hasn't tested any other charge. The valence-band top is the perfect cell's highest level, moved by r²SCAN's step from its k-point to the true top, and the gap of 4.5 eV is HSE06's by our DFT code. These values leave out spin–orbit coupling, which narrows the ground state's gap by 0.02 eV.", "As the Fermi level rises through the gap, the defect's charge goes from +1 to 0. (+1/0) lies 3.86 eV above the valence-band top and 0.62 eV below the conduction-band bottom. No negative state was found to be stable in the gap (but no starting structure put a second electron into the first one's distortion).", "Counting from the valence-band top, the study from r²SCAN's energies, in the same gap, has (+1/0) at 3.57 eV. That study's energy at a charge of 0 isn't plain r²SCAN's, whose self-interaction tends to spread a carrier. The trapped electron's energy is taken from its orbital, as calculated in the same structure without that carrier.", "At a charge of +1, it has 1 W at 2.03 Å and 1 La at 2.56 Å, where O had 1 W at 1.82 Å and 1 La at 2.51 Å. At a charge of 0, with one unpaired electron and 78% of the atoms' spin on one W, it has 1 W at 2.11 Å and 2 La at 2.63 Å, where O had 1 W at 1.82 Å and 1 La at 2.51 Å, and lies 0.3 Å off the site.", "With self-interaction taken out, the study in r²SCAN traps an electron 0.91 eV from the conduction-band bottom, at a charge of 0. Methods can differ by half an eV or more on such a carrier, even on one structure.", "At a charge of −1 the extra electrons spread widely from each of the search's usual starting structures that settled in PBEsol, whose conduction band lies too low. A DX centre isn't ruled out.", "Another form of this crystal is 4 meV per atom lower, so this one may be unstable to a distortion that this supercell can't hold."]}, "run_times": {"this_property": ["Our DFT code, r²SCAN single point (26 atoms, 36 k-points): 26 s on 4 vCPUs (Intel Xeon Platinum 8259CL).", "Our DFT code, HSE06 single point with band energies (26 atoms, 3×3×3 k-mesh, bands at 1 k-point): 2.2 min on 16 vCPUs (AMD EPYC).", "Our DFT code, r²SCAN single point with band energies (26 atoms, 60 k-points, bands at 4 k-points): 65 s on 4 vCPUs (Intel Xeon Platinum 8259CL).", "Our DFT code, r²SCAN DFPT Γ-point phonons, permittivity and Born charges with their ground state (26 atoms, 36 k-points, further k-points of its own for the field's response): 6 s on one H100 GPU.", "pydefect, finite-size charge corrections, 15 runs: 2 to 4 s each on 4 vCPUs, summing to 46 s.", "Its runs, timed or not, include those on the perfect crystal, and the semilocal search for the defect's structures."]}}